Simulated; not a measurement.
{"formula": "ZnFe2O4", "space_group": "Fd-3m", "property": "the paramagnet's gap, local moment and mass enhancement, from its frontier d bands alone", "method": {"name": "DMFT on the frontier bands, starting from the crystal as relaxed in r²SCAN+U (U = 2.5 eV on Fe)", "program": "w2dynamics 1.1.5; Quantum ESPRESSO 7.5; our DFT code; TRIQS 4.0.2", "settings": {"bands": "r2scan", "kelvin": 600}, "run_in": "r²SCAN+DMFT on the frontier bands at 600 K", "in_general": "Dynamical mean-field theory, by quantum Monte Carlo without magnetic order, on only the r²SCAN d bands at the Fermi level, which must stand apart. U and J come from the constrained RPA, raised by 15% (PBEsol's by 30%) where only some d orbitals count. Only density–density terms are kept. Correlations between atoms, spin–orbit coupling and other bands, which may narrow a gap, are left out. Quantum ESPRESSO gives the bands, our DFT code U and J, w2dynamics the impurity's solution, and TRIQS the lattice sums. Our own scripts choose the bands, run the loop, fit the self-energy, and derive gaps, masses and γ."}, "values": {"paramagnet's_state_by_DMFT_on_the_frontier_bands_(insulator_semimetal_bad_metal_damped_metal_or_Fermi_liquid)": null, "paramagnet's_gap_by_DMFT_on_the_frontier_bands_in_eV": null, "gap_clear_of_the_other_bands_in_DMFT_on_the_frontier_bands": null, "mass_enhancement_by_DMFT_on_the_frontier_bands": null, "electronic_heat_capacity_coefficient_γ_by_DMFT_on_the_frontier_bands_per_formula_unit_in_mJ/(mol_K²)": null, "paramagnet's_lasting_local_moment_along_one_axis_by_DMFT_on_the_frontier_bands_in_μB": null, "instantaneous_local_moment_along_one_axis_by_DMFT_on_the_frontier_bands_in_μB": null}, "structure": {"origin_choice": 2, "cell": {"a": 8.449}, "sites": [["Zn", "8a", 0.125, 0.125, 0.125], ["Fe", "16d", 0.5, 0.5, 0.5], ["O", "32e", 0.26, 0.26, 0.26]], "relaxed_in": "r²SCAN+U (U = 2.5 eV on Fe)", "starting_structure": "a measured one from the Crystallography Open Database"}, "notes_on_the_results": {"notes": ["DMFT of the paramagnet at 600 K, by w2dynamics and TRIQS on Fe's d bands alone, which in Quantum ESPRESSO's r²SCAN (with PBEsol's pseudopotentials) without spin are 3.66 eV wide and hold 5 electrons in five orbitals on each Fe. The constrained RPA, by our DFT code, gives U = 4.2 and J = 0.51 eV. They aren't raised where all five orbitals count, so a like crystal in which fewer count is treated as more strongly correlated. Without spin, r²SCAN split the d orbitals of the high-spin salts Li₆MnCl₈, MnPS₃ and CoCl₂ about twice as far as PBEsol did. With five electrons that lowers the cost of moving one, and can give a false low spin.", "The loop did not settle: the Monte Carlo's chains were in different spin states of Fe. That happens close to a Mott transition or a change of spin state, and in a lightly doped Mott insulator. The state and numbers below are only those of its last iterations, and don't count as results.", "The paramagnet is an insulator, with a gap of 1.7 eV, where the bands have none. That counts these bands alone. In r²SCAN the nearest others lie 1.8 eV below the Fermi level and 3.1 eV above it, which is outside the gap if it opens evenly about that level.", "The number of electrons on each Fe fluctuates by ±0.24. Electrons in each orbital, lowest level first: t₂g 1.97; t₂g 1.50 × 2; eg 0.01 × 2. The bands have 1.80, 1.56 and 0.05.", "Its moment is 1.02 μB at any instant, as a root mean square along one axis, and 0.99 μB of that lasts rather than being screened. The ground state has 4.0 μB, so its atoms were probably relaxed for another spin state than this one. The states peak at roughly −1.0, +1.3 and +3.1 eV from the middle of the gap. The gap is found from a self-energy that is continued from imaginary frequencies, so gaps that differ by under about 0.4 eV may differ only by noise."]}, "run_times": {"this_calculation": ["Quantum ESPRESSO, r²SCAN ground state and orbital-projected bands (14 atoms): 4.3 min on 16 vCPUs (AMD EPYC)."]}}